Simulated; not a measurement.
{"series": "Exchange of Cl in MCl4 with H2O, in the gas", "what_changes": "the central atom, M", "about": "These values are gathered from the members' own records, and the series may have further members that aren't given here. A pair of members is compared in the methods that have both. The methods disagree on it if two put it in opposite orders, each by more than any stated margin, and it's otherwise too close to tell if one is within that margin. Signs are counted likewise. A percentage is null where the mean size is within the margin. Agreement between methods doesn't show that they're right.", "quantities": [{"quantity": "the reaction's enthalpy at 298 K, in kJ/mol", "methods_and_checks": ["Single points, in Gaussian bases, on PBE0-D3(BJ) structures, with shared vibrational and spin–orbit terms. CCSD(T) is in a triple-zeta basis, with MP2's correction to quadruple zeta. A member may never have been made. The check that follows covers only the members that are marked as within it. On 30 measured exchange enthalpies (nearly all the mean, per ligand, of replacing all of a centre's halides, methyls or hydrides with HF or water), ωB97M-V is off by a mean of 5 kJ/mol (11%), and passes the marks that were set beforehand."], "members": [{"member": "TiCl4", "ωB97M-V": 5.3, "PBE0-D3(BJ)": 13.2, "r²SCAN-D4": 11.7, "ωB97M(2)": 12.1, "CCSD(T)": 10.8}, {"member": "ZrCl4", "ωB97M-V": 8.6, "PBE0-D3(BJ)": 16.9, "r²SCAN-D4": 15.5, "ωB97M(2)": 11.0, "CCSD(T)": 12.2}, {"member": "HfCl4", "ωB97M-V": 9.2, "PBE0-D3(BJ)": 16.1, "r²SCAN-D4": 12.7, "ωB97M(2)": 11.0, "CCSD(T)": 6.7}, {"member": "VCl4", "ωB97M-V": 2.9, "PBE0-D3(BJ)": 10.4, "r²SCAN-D4": 9.1, "ωB97M(2)": 10.8, "CCSD(T)": 7.0}, {"member": "SiCl4", "note": "It's within the check.", "ωB97M-V": -20.3, "PBE0-D3(BJ)": -14.8, "r²SCAN-D4": -21.3, "ωB97M(2)": -21.2, "CCSD(T)": -22.4}, {"member": "GeCl4", "ωB97M-V": 24.7, "PBE0-D3(BJ)": 29.0, "r²SCAN-D4": 22.8, "ωB97M(2)": 22.7, "CCSD(T)": 22.6}, {"member": "SnCl4", "ωB97M-V": 54.8, "PBE0-D3(BJ)": 58.7, "r²SCAN-D4": 52.4, "ωB97M(2)": 52.4, "CCSD(T)": 53.2}], "agreement": {"margin": 4.0, "all methods": {"on_each_member's_sign": {"agree": 6, "disagree": 0, "too_close_to_tell": 1}, "on_each_pair's_order": {"agree": 15, "disagree": 0, "too_close_to_tell": 6}}, "PBE0-D3(BJ) against ωB97M-V": {"on_each_member's_sign": {"agree": 6, "disagree": 0, "too_close_to_tell": 1}, "on_each_pair's_order": {"agree": 17, "disagree": 0, "too_close_to_tell": 4}, "mean_difference": 6.33, "mean_absolute_difference_as_percent_of_the_mean_size": 35.2, "mean_absolute_difference_in_changes_between_members_as_percent_of_their_mean_size": 8.2}, "r²SCAN-D4 against ωB97M-V": {"on_each_member's_sign": {"agree": 6, "disagree": 0, "too_close_to_tell": 1}, "on_each_pair's_order": {"agree": 16, "disagree": 0, "too_close_to_tell": 5}, "mean_difference": 2.53, "mean_absolute_difference_as_percent_of_the_mean_size": 22.5, "mean_absolute_difference_in_changes_between_members_as_percent_of_their_mean_size": 19.0}, "ωB97M(2) against ωB97M-V": {"on_each_member's_sign": {"agree": 6, "disagree": 0, "too_close_to_tell": 1}, "on_each_pair's_order": {"agree": 15, "disagree": 0, "too_close_to_tell": 6}, "mean_difference": 1.94, "mean_absolute_difference_as_percent_of_the_mean_size": 19.2, "mean_absolute_difference_in_changes_between_members_as_percent_of_their_mean_size": 19.0}, "CCSD(T) against ωB97M-V": {"on_each_member's_sign": {"agree": 6, "disagree": 0, "too_close_to_tell": 1}, "on_each_pair's_order": {"agree": 16, "disagree": 0, "too_close_to_tell": 5}, "mean_difference": 0.7, "mean_absolute_difference_as_percent_of_the_mean_size": 17.1, "mean_absolute_difference_in_changes_between_members_as_percent_of_their_mean_size": 15.4}}}, {"quantity": "the saddle point's enthalpy over the separate reactants at 298 K, in kJ/mol", "methods_and_checks": ["Single points, in Gaussian bases, on PBE0-D3(BJ) structures, with shared vibrational and spin–orbit terms. CCSD(T) is in a triple-zeta basis, with MP2's correction to quadruple zeta. A member may never have been made. The check that follows covers only the members that are marked as within it. A check on 9 measured activation energies (of β-hydride elimination from alkyls of B, Al and Ga, and of the decay of SiH4, Si2H6 and GeH4) missed its marks, as only 5 gave a saddle in PBE0. With ωB97M-V added for such saddles, 9 of the same cases give one, and ωB97M-V is off by a mean of 10 kJ/mol (6.3%), and most on Si2H6, whose saddle lies under its products. Its changes between like molecules are 83% off, and too few are clear for a verdict. Any complex of the two reactants isn't calculated here. Where a Lewis acid meets a base such as NH3 or H2O, the barrier from their complex can be higher by 100 kJ/mol or more."], "members": [{"member": "TiCl4", "ωB97M-V": 40.9, "PBE0-D3(BJ)": 36.2, "r²SCAN-D4": 30.3, "ωB97M(2)": 46.2, "CCSD(T)": 44.6}, {"member": "ZrCl4", "ωB97M-V": 12.8, "PBE0-D3(BJ)": 12.6, "r²SCAN-D4": 7.0, "ωB97M(2)": 15.7, "CCSD(T)": 17.4}, {"member": "HfCl4", "ωB97M-V": 12.3, "PBE0-D3(BJ)": 11.7, "r²SCAN-D4": 5.5, "ωB97M(2)": 14.7, "CCSD(T)": 14.3}, {"member": "VCl4", "ωB97M-V": 38.7, "PBE0-D3(BJ)": 33.4, "r²SCAN-D4": 27.5, "ωB97M(2)": 46.0, "CCSD(T)": 42.3}, {"member": "SiCl4", "ωB97M-V": 86.3, "PBE0-D3(BJ)": 81.1, "r²SCAN-D4": 76.5, "ωB97M(2)": 93.2, "CCSD(T)": 95.9}, {"member": "GeCl4", "ωB97M-V": 91.4, "PBE0-D3(BJ)": 85.1, "r²SCAN-D4": 76.9, "ωB97M(2)": 96.4, "CCSD(T)": 100.8}, {"member": "SnCl4", "ωB97M-V": 61.1, "PBE0-D3(BJ)": 55.9, "r²SCAN-D4": 45.0, "ωB97M(2)": 63.5, "CCSD(T)": 66.7}], "agreement": {"margin": 4.0, "all methods": {"on_each_member's_sign": {"agree": 7, "disagree": 0}, "on_each_pair's_order": {"agree": 18, "disagree": 0, "too_close_to_tell": 3}}, "PBE0-D3(BJ) against ωB97M-V": {"on_each_member's_sign": {"agree": 7, "disagree": 0}, "on_each_pair's_order": {"agree": 18, "disagree": 0, "too_close_to_tell": 3}, "mean_difference": -3.93, "mean_absolute_difference_as_percent_of_the_mean_size": 8.0, "mean_absolute_difference_in_changes_between_members_as_percent_of_their_mean_size": 6.9}, "r²SCAN-D4 against ωB97M-V": {"on_each_member's_sign": {"agree": 7, "disagree": 0}, "on_each_pair's_order": {"agree": 18, "disagree": 0, "too_close_to_tell": 3}, "mean_difference": -10.7, "mean_absolute_difference_as_percent_of_the_mean_size": 21.8, "mean_absolute_difference_in_changes_between_members_as_percent_of_their_mean_size": 11.7}, "ωB97M(2) against ωB97M-V": {"on_each_member's_sign": {"agree": 7, "disagree": 0}, "on_each_pair's_order": {"agree": 18, "disagree": 0, "too_close_to_tell": 3}, "mean_difference": 4.6, "mean_absolute_difference_as_percent_of_the_mean_size": 9.4, "mean_absolute_difference_in_changes_between_members_as_percent_of_their_mean_size": 6.4}, "CCSD(T) against ωB97M-V": {"on_each_member's_sign": {"agree": 7, "disagree": 0}, "on_each_pair's_order": {"agree": 19, "disagree": 0, "too_close_to_tell": 2}, "mean_difference": 5.5, "mean_absolute_difference_as_percent_of_the_mean_size": 11.2, "mean_absolute_difference_in_changes_between_members_as_percent_of_their_mean_size": 8.9}}}]}